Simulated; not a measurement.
{"formula": "CaMoO4", "space_group": "I4_1/a", "property": "the elastic constants, and the bulk, shear and Young's moduli", "method": {"name": "small strains, starting from the crystal as relaxed in optB86b-vdW", "program": "VASP 6.6.1", "run_in": "optB86b-vdW", "as_run": ["VASP strained the relaxed crystal, in optB86b-vdW."], "in_general": "The cell is strained slightly along each independent direction, its atoms are relaxed, and the elastic constants are read from the stresses, in the ground state's own method and magnetic order. The moduli are Hill's means for a dense polycrystal at 0 K. They say how a perfect crystal gives at first, and nothing of when it yields or breaks. Our DFT code, VASP or ABINIT gives the forces and stresses, and our own scripts fit the constants to them. Outside our DFT code they also relax the atoms, and they correct VASP's stress for its cutoff."}, "notes": ["VASP strained the relaxed crystal, in optB86b-vdW."], "values": {"bulk_modulus_in_GPa": 82, "shear_modulus_in_GPa": 39, "Young's_modulus_in_GPa": 101}, "structure": {"origin_choice": 2, "cell": {"a": 5.225, "c": 11.381}, "sites": [["Ca", "4a", 0, 0.25, 0.125], ["Mo", "4b", 0, 0.25, 0.625], ["O", "16f", 0.1515, 0.006, 0.7102]], "relaxed_in": "optB86b-vdW", "starting_structure": "a measured one from the Crystallography Open Database"}, "notes_on_the_results": {"notes": ["Elastic constants in GPa (atoms relaxed under strains of about 1%, x along a and y in the plane of a and b): C₁₁ = 147, C₁₂ = 64.1, C₁₃ = 49.1, C₃₃ = 127, C₄₄ = 35.3, C₆₆ = 43.6, C₁₆ = −15.4.", "A polycrystal, by Hill's mean: bulk modulus 82.3 GPa, shear modulus 38.8 GPa, Young's modulus 101 GPa, Poisson's ratio 0.30."]}, "run_times": {"this_calculation": ["The learned potential PET-OMat, finite-difference Hessian to precondition DFT's relaxation, 5 runs (12 atoms): 9 to 14 s each on 4 vCPUs, summing to 65 s.", "VASP, optB86b-vdW relaxation in a fixed cell for the elastic constants, 5 runs (12 atoms, 128 k-points): from 1.8 min (2 steps) to 8.3 min (4 steps) on 16 vCPUs, summing to 26 min.", "Together these used 6.9 vCPU-hours."]}}